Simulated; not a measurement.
{"formula": "C15H9ClO", "space_group": "P2_1", "property": "Bader charges", "method": {"name": "r²SCAN+rVV10, with Bader's analysis of the density", "program": "our DFT code", "known_error": "In our tests on over 100 crystals, our DFT code's and VASP's mean charges of an element differed by 0.01 e in the median, and by about 0.3 e at most, in perchlorates, where our DFT code's match a calculation with all the electrons."}, "notes": ["Sites are numbered by element in the order of the structure's list, and are given only where an element's atoms differ by 0.05 e or more.", "A Bader charge is not an oxidation state: in a salt it's usually smaller, and in an alloy it also counts how the atoms share the space.", "Our own script averages the atoms' charges, and gives any maximum of the density on a bond between two like atoms of a non-metal or metalloid to those atoms."], "caution": "The crystal's structure or ground state is in some doubt; see the notes after the results.", "structure": {"cell": {"a": 3.763, "b": 10.383, "c": 13.434, "beta": 90.79}, "sites": [["C", "2a", 0.0373, 0, 0.2967], ["C", "2a", 0.0496, 0.1418, 0.3139], ["C", "2a", 0.0587, 0.7226, 0.8585], ["C", "2a", 0.0656, 0.733, 0.3116], ["C", "2a", 0.082, 0.2914, 0.772], ["C", "2a", 0.0775, 0.7397, 0.7553], ["C", "2a", 0.1002, 0.4262, 0.7804], ["C", "2a", 0.1767, 0.8174, 0.9238], ["C", "2a", 0.1868, 0.9398, 0.3808], ["C", "2a", 0.1972, 0.165, 0.4052], ["C", "2a", 0.2032, 0.8081, 0.3897], ["C", "2a", 0.217, 0.8554, 0.7189], ["C", "2a", 0.3012, 0.0425, 0.4522], ["C", "2a", 0.3224, 0.9292, 0.8851], ["C", "2a", 0.3433, 0.9495, 0.7832], ["H", "2a", 0.061, 0.1364, 0.1115], ["H", "2a", 0.0717, 0.6291, 0.3183], ["H", "2a", 0.156, 0.8049, 1.0036], ["H", "2a", 0.1918, 0.2326, 0.8317], ["H", "2a", 0.228, 0.4687, 0.8452], ["H", "2a", 0.2465, 0.2588, 0.4374], ["H", "2a", 0.2377, 0.8716, 0.6395], ["H", "2a", 0.3185, 0.762, 0.4547], ["H", "2a", 0.4593, 0.037, 0.7543], ["O", "2a", 0.4559, 0.0265, 0.5319], ["Cl", "2a", 0.4847, 0.0468, 0.9657]], "relaxed_in": "r²SCAN+rVV10", "starting_structure": "a measured one from the Crystallography Open Database"}, "values": {"mean_charges_e": {"C": 0.05, "H": 0.08, "O": -1.18, "Cl": -0.26}, "charges_of_unlike_sites_e": {"C1": -0.04, "C2": -0.04, "C3": -0.03, "C4": -0.02, "C5": -0.04, "C6": 0.01, "C7": -0.02, "C8": 0.01, "C9": -0.05, "C10": -0.06, "C11": -0.01, "C12": -0.02, "C13": 1.03, "C14": 0.03, "C15": 0.01, "H1": 0.07, "H2": 0.07, "H3": 0.07, "H4": 0.05, "H5": 0.06, "H6": 0.09, "H7": 0.11, "H8": 0.08, "H9": 0.09}, "mean_basin_volumes_Å3": {"C": 10.3, "H": 6.3, "O": 19.5, "Cl": 29.8}}, "ground_state": {"method": "r²SCAN+rVV10", "program": "our DFT code", "energy_above_hull_meV_per_atom": 230, "magnetic_order": "none"}, "notes_on_the_results": {"notes": ["The remaining notes are on the crystal's structure and ground state.", "Its volume ends 6% smaller than in the measured structure from which it began. The calculation leaves out thermal and zero-point expansion.", "In our tests on crystals of molecules, so narrow a gap in r²SCAN+rVV10 was typically 25 to 40% narrower than HSE06's, which may itself be too narrow."]}, "run_times": {"this_property": ["Our DFT code, r²SCAN+rVV10 single point with Bader charges (52 atoms, 84 k-points): 33 s on 16 vCPUs (AMD EPYC)."]}}